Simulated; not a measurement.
{"formula": "HfRh5In4", "space_group": "P4/mmm", "property": "relaxed structure and formation energy", "method": {"name": "r²SCAN", "program": "dft", "known_error": "On alloys and other crystals with few anions or none in our tests, it missed measured formation enthalpies by 0.05 eV per atom and volumes by 1.5% on average. Its competing phases and elements may have used any of our builds. Put on one zero, their energies agreed within 0.13 meV per atom in nine of ten, but about one magnetic run in fifty ended in another state."}, "notes": ["A learned potential took the relaxation's first steps, and DFT finished it. No distortion of lower symmetry was looked for, except any that an order of spins or orbitals brings, so the crystal may be unstable against one.", "The values with spin–orbit coupling rest on a further run, with no atom moved. All the others leave it out.", "The hull is built from a list of measured and predicted phases of these elements, in the same method. Most of those were relaxed by a learned potential and then loosely by DFT, which in a few left the potential's cell as it was.", "In our tests the cohesive energies of 22 transition metals missed by 0.4 eV per atom on average, and a compound carries its elements' errors in proportion.", "The states at the Fermi level are averaged over about 0.1 eV.", "A label such as Rh1 counts that element's sites, in the structure's order.", "The formation energy is relative to hcp Hf, fcc Rh and tetragonal In.", "Our list of phases has no other structure of this formula, so none was compared."], "structure": {"cell": {"a": 3.262, "c": 15.62}, "sites": [["Hf", "1a", 0, 0, 0], ["Rh", "1d", 0.5, 0.5, 0.5], ["Rh", "2h", 0.5, 0.5, 0.0968], ["Rh", "2h", 0.5, 0.5, 0.2997], ["In", "2g", 0, 0, 0.2015], ["In", "2g", 0, 0, 0.3999]], "relaxed_in": "r²SCAN", "before_relaxation": {"source": "a calculated one from the Alexandria database", "space_group": "P4/mmm", "cell": {"a": 3.291, "c": 15.758}, "sites": [["Hf", "1a", 0, 0, 0], ["Rh", "1d", 0.5, 0.5, 0.5], ["Rh", "2h", 0.5, 0.5, 0.0959], ["Rh", "2h", 0.5, 0.5, 0.2993], ["In", "2g", 0, 0, 0.2012], ["In", "2g", 0, 0, 0.3998]]}}, "values": {"formation_energy_eV_per_atom": -0.635, "energy_above_hull_meV_per_atom": 33, "cohesive_energy_eV_per_atom": 4.95, "band_gap_eV": 0.0, "states_at_fermi_level_per_eV_per_atom": 0.5, "unenhanced_sommerfeld_coefficient_mJ_per_K2_per_mol_of_atoms": 1.17, "density_g_per_cm3": 11.51, "volume_Å3_per_atom": 16.63, "magnetic_order": "none", "formation_energy_with_spin_orbit_eV_per_atom": -0.637, "band_gap_with_spin_orbit_eV": 0.0, "states_at_fermi_level_with_spin_orbit_per_eV_per_atom": 0.5, "dimensions_of_bonding": 3, "is_polar": false, "nearest_neighbours_Å": {"Hf–Rh": 2.76, "Rh–In": 2.77}, "neighbours": {"Hf": "8 Rh at 2.76 Å, 2 In at 3.15 Å and 4 Hf at 3.26 Å", "Rh1": "8 In at 2.79 Å and 6 Rh (2 at 3.13 and 4 at 3.26 Å)", "Rh2": "4 Hf at 2.76 Å, 4 In at 2.83 Å and 6 Rh (1 at 3.03, 1 at 3.17 and 4 at 3.26 Å)", "Rh3": "8 In (4 at 2.77 and 4 at 2.79 Å) and 6 Rh (1 at 3.13, 1 at 3.17 and 4 at 3.26 Å)", "In1": "8 Rh (4 at 2.77 and 4 at 2.83 Å), 5 In (1 at 3.10 and 4 at 3.26 Å) and 1 Hf at 3.15 Å", "In2": "8 Rh at 2.79 Å and 6 In (1 at 3.10, 1 at 3.13 and 4 at 3.26 Å)"}, "lowest_mixture_of_other_formulas": [{"formula": "HfRh6In5", "space_group": "Cmmm", "share_of_atoms": 0.6, "formation_energy_eV_per_atom": -0.644, "structure_is_from": "Alexandria"}, {"formula": "HfRh4In3", "space_group": "I4/mmm", "share_of_atoms": 0.4, "formation_energy_eV_per_atom": -0.703, "structure_is_from": "Alexandria"}], "energy_above_that_mixture_meV_per_atom": 33}, "notes_on_the_results": {"notes": ["No lower state came from starting with parallel or opposed spins. The relaxation ended with a net 0.07 μB in its cell of 10 atoms, which counts as only a trace, so the final run had no spin."]}, "run_times": {"relaxation_and_ground_state": ["The learned potential PET-MAD, first guess at the structure, which DFT may not use (10 atoms): 11 s on 4 vCPUs (AMD EPYC).", "r²SCAN single point, 7 runs (10 atoms): from 11 s (256 k-points, light settings) to 35 s (256 k-points, spin-polarised, light settings) on 4 vCPUs (AMD EPYC), summing to 2.6 min.", "r²SCAN single point, 4 runs (20 atoms, 128 k-points, spin-polarised, light settings): 13 to 20 s each on 16 vCPUs (AMD EPYC), summing to 63 s.", "r²SCAN relaxation, 2 runs (10 atoms, 256 k-points, spin-polarised, 6 steps): 25 to 31 s each on 16 vCPUs (AMD EPYC).", "r²SCAN single point with band energies (10 atoms, 288 k-points, bands at 141 k-points): 11 s on 16 vCPUs (AMD EPYC).", "r²SCAN single point with density of states (10 atoms, 162 k-points, 1,296-point k-mesh for the density of states): 25 s on 4 vCPUs (AMD EPYC).", "r²SCAN+SOC single point with density of states (10 atoms, 162 k-points, 1,296-point k-mesh for the density of states): 32 s on 16 vCPUs (AMD EPYC).", "Together these used 56 vCPU-minutes."]}}